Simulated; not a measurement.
{"formula": "Cs4MnAs2Cl12", "space_group": "R-3m", "property": "refractive index and optical absorption", "method": {"name": "r²SCAN+U+rVV10 by independent particles, moved to HSE06's gap, without excitons, local fields, phonons or spin–orbit coupling", "program": "dft", "known_error": "We have no test on magnets, and in our tests on 54 other crystals with direct gaps over 1.2 eV, it missed the refractive index measured below the gap by 3% on average."}, "notes": ["In a magnet one shift for all transitions is crude, and those within an ion's own shell, which colour many such crystals, are missing.", "The onsets share the error of HSE06's gap. We have no test on such magnets, and in our tests on 44 magnetic insulators of 3d metals HSE06 missed the measured gap by 0.7 eV on average.", "The remaining notes are on the crystal's structure and ground state.", "In our tests on five chlorides and bromides, the gap in r²SCAN with a U was up to 1.5 eV too narrow.", "r²SCAN+U+rVV10 can choose the wrong magnetic order, or give one to a crystal that really has none."], "caution": "Some of these results are doubtful; see the notes after them.", "values": {"refractive_index_at_long_wavelengths": 1.93, "electronic_permittivity": 3.72, "refractive_index_at_589_nm": 2.0, "birefringence_at_long_wavelengths": 0.004, "birefringence_at_589_nm": 0.003, "abbe_number": 17, "onset_of_direct_absorption_at_1_per_μm_eV": 3.61, "onset_above_band_gap_eV": 0.27, "onset_of_direct_absorption_at_10_per_μm_eV": 3.88, "direct_absorption_at_589_nm_per_μm": 0, "efficiency_of_an_ideal_solar_cell_0.5_μm_thick_by_direct_absorption_percent": 0.9}, "structure": {"cell": {"a": 7.303, "c": 35.617}, "sites": [["Cs", "6c", 0, 0, 0.1222], ["Cs", "6c", 0, 0, 0.3728], ["Mn", "3a", 0, 0, 0], ["As", "6c", 0, 0, 0.2445], ["Cl", "18h", 0.1544, 0.8456, 0.2092], ["Cl", "18h", 0.1621, 0.8379, 0.9589]], "relaxed_in": "r²SCAN+U+rVV10 (U = 1.7 eV on Mn)", "starting_structure": "a guess, made by putting other elements into another crystal's structure, and relaxing or resizing it with learned potentials"}, "ground_state": {"method": "r²SCAN+U+rVV10", "program": "dft", "energy_above_hull_meV_per_atom": 2, "magnetic_order": "antiferromagnetic", "kind_of_order_is_decided_in_this_method": false}, "notes_on_the_results": {"notes": ["Every transition is moved up by 0.65 eV, which makes the least direct gap 3.36 eV, as in HSE06. The band gap in HSE06 is 3.34 eV, and without phonons nothing is absorbed between the two. The calculated cell, of 38 atoms, is nearly 4 copies of a smaller one, whose bands it folds together, so the least direct gap here may be an indirect gap of that smaller cell.", "The transition across r²SCAN+U+rVV10's least direct gap is forbidden or nearly so: its Kane energy 2|p|²/m is under 0.01 eV. The first transition at that point whose mean Kane energy is 1 eV or more lies 0.88 eV higher.", "Some polarisation reaches 1 per μm at 3.58 eV, and at 3.68 eV all of them do, a spread of 0.10 eV. By axis, it is first reached at 3.61 eV across c and 3.62 eV along c.", "Up to 10 eV, the mean ε₂, smoothed by 0.1 eV, has peaks of 4.2 at 4.5 eV, 3.1 at 5.2 eV and 3.5 at 6.8 eV.", "The order of its spins splits polarisations that the given structure makes alike, so the spread of the onsets is unsure, and the birefringence may owe something to that order.", "The remaining notes are on the crystal's structure and ground state.", "The magnetic order is undecided, since the lowest states are too close to rank with confidence. The spins lie 7.3 Å or more apart and hardly couple, so they would be paramagnetic at all but the lowest temperatures.", "The gap depends on the order: in r²SCAN+U+rVV10 and on the same k-points, another state, with a net moment of 5.0 μB per formula unit, has a gap that is 0.18 eV narrower."]}, "run_times": {"this_property": ["HSE06 single point with band energies (38 atoms, 9 k-points, bands at 5 k-points, spin-polarised): 98 s on 32 vCPUs (Intel Xeon).", "r²SCAN+U+rVV10 single point with independent-particle optics (38 atoms, 64 k-points, 368 bands, k·p interpolation between the k-points, spin-polarised): 5.3 min on 16 vCPUs (Intel Xeon).", "r²SCAN+U+rVV10 single point with independent-particle optics (38 atoms, 64 k-points, 1 k-point for the optics, 91 empty bands, spin-polarised): 2.2 min on 16 vCPUs (Intel Xeon).", "Together these used 2.9 vCPU-hours."]}}